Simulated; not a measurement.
{"formula": "Pd5GaP", "space_group": "P4/mmm", "property": "orbital make-up of the electronic states", "method": {"name": "r²SCAN, with Löwdin's projections of the states", "program": "our DFT code", "known_error": "In our tests on 61 crystals, our DFT code and VASP agreed within 0.05 eV on a centre and 1 point on a share nine times in ten, but another choice of orbitals often changes a share by 10 to 60% of itself, and typically moves a centre by 0.1 eV, or by 0.3 for an early metal's d and 0.7 for a metal's p."}, "notes": ["Our DFT code projects the states on free atoms' orbitals, made orthogonal by Löwdin's method, and our own script averages over energy, so counts and shares are approximate.", "A shell's centre is the mean energy of the middle 80% of its filled states, over all its element's atoms, and its marks are the means around their 10% and 90% points. Its count includes its share of the bonds, so a formally empty shell has one too.", "Energies are from the Fermi level, and states are counted down to −12 eV, or −17 for Ga 4s, Ga 4p and P 3p. A shell may have gaps between its marks, so its centre is a mean and needn't be a level. Weight in a distant band can pull a mark far out, and the centre too.", "Densities of states are of both spins, and are converged to about 5%, except beside narrow peaks and in dips. Those at the Fermi level are averaged over about 0.1 eV, so beside a steep edge they take in its tail.", "The rest of the states lies in shells that aren't named, such as most elements' outer s, or in no orbital, as between the atoms. Most metals' empty p shells aren't projected on, so their neighbours' counts and shares take in part of that weight."], "values": {"filled_shells": {"Pd 4d": {"electrons_per_atom": 9.2, "centre_eV": -3.33, "lower_mark_eV": -5.6, "upper_mark_eV": -1.5}, "Ga 4s": {"electrons_per_atom": 1.2, "centre_eV": -6.72, "lower_mark_eV": -8.6, "upper_mark_eV": -1.1}, "Ga 4p": {"electrons_per_atom": 2.0, "centre_eV": -4.02, "lower_mark_eV": -6.1, "upper_mark_eV": -1.2}, "P 3p": {"electrons_per_atom": 3.5, "centre_eV": -5.39, "lower_mark_eV": -7.0, "upper_mark_eV": -1.2}}, "states_at_the_fermi_level_per_eV_per_atom": 0.12, "mean_states_per_eV_per_atom_in_ranges_from_the_fermi_level": {"−1.5 to 0 eV": 0.58, "−0.3 to 0 eV": 0.1, "0 to 0.3 eV": 0.16, "0 to 1.5 eV": 0.35}, "shares_at_the_fermi_level_percent": {"Pd 4d": 51, "P 3p": 18, "Ga 4p": 16, "Ga 4s": 5, "the rest": 11}, "states_at_the_fermi_level_per_eV_per_atom_of_its_element": {"Pd 4d": 0.082, "Ga 4s": 0.038, "Ga 4p": 0.13, "P 3p": 0.14}}, "structure": {"cell": {"a": 3.897, "c": 6.802}, "sites": [["Pd", "1a", 0, 0, 0], ["Pd", "4i", 0, 0.5, 0.2911], ["Ga", "1c", 0.5, 0.5, 0], ["P", "1b", 0, 0, 0.5]], "relaxed_in": "r²SCAN", "starting_structure": "a calculated one from the Materials Project"}, "ground_state": {"method": "r²SCAN", "program": "our DFT code", "energy_above_hull_meV_per_atom": 0, "magnetic_order": "none"}, "notes_on_the_results": {"notes": ["Within 1.5 eV of the Fermi level the density of states, per eV and atom and averaged over about 0.1 eV, is highest (1.13) at −1.20 eV. Within 1.5 eV of the Fermi level it is lowest (0.10) at −0.15 eV."]}, "run_times": {"this_property": ["Our DFT code, r²SCAN single point with density of states (7 atoms, 405 k-points, 2,890-point k-mesh for the density of states): 17 s on 4 vCPUs (AMD EPYC)."]}}